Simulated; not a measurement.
{"formula": "C13H4F5N", "space_group": "P-1", "property": "electric field gradients and quadrupole couplings", "method": {"name": "r²SCAN+rVV10", "program": "dft", "known_error": "In our tests on 74 crystals, 83 quadrupole couplings of various elements lay typically 10% from the measured ones, and within 25% four times in five, though small ones can be far off."}, "notes": ["The gradients are for atoms at rest. Vzz is the tensor's principal value of largest size. A coupling is the size of eQVzz/h, for the isotope's tabulated quadrupole moment Q (Stone, IAEA, INDC(NDS)-0833, 2021). A site's number counts its element's sites in the structure's order.", "Our tests had no ²H, and no ¹⁴N in a molecule. Where water or a CH₃, NH₃ or NH₄ group turns, a measured coupling is an average, and can be far smaller."], "caution": "The crystal's structure or ground state is in some doubt; see the notes after the results.", "values": {"sites": {"C1": {"Vzz_1e21_V_per_m2": 4.0, "asymmetry": 0.54}, "C2": {"Vzz_1e21_V_per_m2": 1.92, "asymmetry": 0.5}, "C3": {"Vzz_1e21_V_per_m2": -4.48, "asymmetry": 0.76}, "C4": {"Vzz_1e21_V_per_m2": 2.72, "asymmetry": 0.18}, "C5": {"Vzz_1e21_V_per_m2": 2.45, "asymmetry": 0.7}, "C6": {"Vzz_1e21_V_per_m2": 2.8, "asymmetry": 0.41}, "C7": {"Vzz_1e21_V_per_m2": 1.66, "asymmetry": 0.4}, "C8": {"Vzz_1e21_V_per_m2": 4.32, "asymmetry": 0.55}, "C9": {"Vzz_1e21_V_per_m2": 4.06, "asymmetry": 0.58}, "C10": {"Vzz_1e21_V_per_m2": 3.24, "asymmetry": 0.1}, "C11": {"Vzz_1e21_V_per_m2": 1.79, "asymmetry": 0.25}, "C12": {"Vzz_1e21_V_per_m2": 3.19, "asymmetry": 0.24}, "C13": {"Vzz_1e21_V_per_m2": 4.21, "asymmetry": 0.57}, "H1": {"Vzz_1e21_V_per_m2": 2.87, "asymmetry": 0.05, "isotope": "2H", "quadrupole_coupling_size_MHz": 0.198, "highest_NQR_line_MHz": 0.151}, "H2": {"Vzz_1e21_V_per_m2": 2.84, "asymmetry": 0.06, "isotope": "2H", "quadrupole_coupling_size_MHz": 0.196, "highest_NQR_line_MHz": 0.15}, "H3": {"Vzz_1e21_V_per_m2": 2.87, "asymmetry": 0.07, "isotope": "2H", "quadrupole_coupling_size_MHz": 0.198, "highest_NQR_line_MHz": 0.152}, "H4": {"Vzz_1e21_V_per_m2": 2.7, "asymmetry": 0.05, "isotope": "2H", "quadrupole_coupling_size_MHz": 0.187, "highest_NQR_line_MHz": 0.143}, "N": {"Vzz_1e21_V_per_m2": -9.23, "asymmetry": 0.13, "Vzz_axis": "at 60° to its shortest bond (to C)", "isotope": "14N", "quadrupole_coupling_size_MHz": 4.56, "highest_NQR_line_MHz": 3.57}, "F1": {"Vzz_1e21_V_per_m2": 29.0, "asymmetry": 0.14}, "F2": {"Vzz_1e21_V_per_m2": 27.3, "asymmetry": 0.2}, "F3": {"Vzz_1e21_V_per_m2": 28.9, "asymmetry": 0.17}, "F4": {"Vzz_1e21_V_per_m2": 28.3, "asymmetry": 0.14}, "F5": {"Vzz_1e21_V_per_m2": 28.5, "asymmetry": 0.17}}}, "structure": {"cell": {"a": 5.864, "b": 8.003, "c": 10.534, "alpha": 81.88, "beta": 78.16, "gamma": 85.31}, "sites": [["C", "2i", 0.0549, 0.3824, 0.2967], ["C", "2i", 0.0756, 0.3046, 0.0804], ["C", "2i", 0.0691, 0.1488, 0.6591], ["C", "2i", 0.0819, 0.228, 0.8672], ["C", "2i", 0.1452, 0.8378, 0.0817], ["C", "2i", 0.1542, 0.9148, 0.2945], ["C", "2i", 0.1498, 0.766, 0.8777], ["C", "2i", 0.1699, 0.3783, 0.1709], ["C", "2i", 0.1655, 0.6885, 0.6611], ["C", "2i", 0.1895, 0.2987, 0.9515], ["C", "2i", 0.1881, 0.2188, 0.7344], ["C", "2i", 0.2586, 0.9096, 0.1666], ["C", "2i", 0.2637, 0.7609, 0.7455], ["H", "2i", 0.2366, 0.9687, 0.361], ["H", "2i", 0.3604, 0.3488, 0.9176], ["H", "2i", 0.3599, 0.2657, 0.6944], ["H", "2i", 0.4269, 0.9629, 0.127], ["N", "2i", 0.2547, 0.835, 0.957], ["F", "2i", 0.1436, 0.4548, 0.3802], ["F", "2i", 0.1675, 0.1357, 0.5333], ["F", "2i", 0.2749, 0.6824, 0.538], ["F", "2i", 0.3748, 0.4506, 0.1314], ["F", "2i", 0.4703, 0.8281, 0.7022]], "relaxed_in": "r²SCAN+rVV10", "starting_structure": "a measured one from the Crystallography Open Database"}, "ground_state": {"method": "r²SCAN+rVV10", "program": "dft", "energy_above_hull_meV_per_atom": 323, "magnetic_order": "none"}, "notes_on_the_results": {"notes": ["By Löwdin's projections, N's p orbital along the axis of Vzz holds 1.61 electrons, and the two across it 1.15 each on average. These counts move charge from anions to cations, so they compare only between sites with like neighbours, and to about 0.03 electron. In our tests such counts followed large changes of a gradient, but not always those of about 10%.", "The remaining notes are on the crystal's structure and ground state.", "Its volume ends 7% smaller than in the measured structure from which it began. The calculation leaves out thermal and zero-point expansion.", "In our tests on crystals of molecules, so narrow a gap in r²SCAN+rVV10 was typically 25 to 40% narrower than HSE06's, which may itself be too narrow."]}, "run_times": {"this_property": ["r²SCAN+rVV10 single point with electric field gradients (46 atoms, 84 k-points): 30 s on 16 vCPUs (Intel Xeon).", "r²SCAN+rVV10 single point (46 atoms, 84 k-points): 43 s on 16 vCPUs (Intel Xeon).", "Together these used 19 vCPU-minutes."]}}